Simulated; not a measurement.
{"formula": "Ba6PdN", "space_group": "C2/m", "property": "plasma frequency and Fermi velocity", "method": {"name": "r²SCAN+rVV10", "program": "The DFT code and BoltzTraP2 26.3.1", "known_error": "In our tests on 28 metals, its plasma frequencies missed the measured ones by 13% in the median and were mostly too high, most of all in the magnets Fe and FeSn, at 1.7 and 2.6 times the measured."}, "notes": ["BoltzTraP2 interpolated the bands from 464 irreducible k-points. The sums over the Fermi surface are at 300 K, without spin–orbit coupling. The plasma frequency is Drude's, unscreened. All electrons are taken to have one mean free path λ, which isn't calculated. Correlations that make electrons heavier are left out.", "These are the figures of the magnetic order that is given, and can change much with that order.", "The remaining notes are on the crystal's structure and ground state.", "r²SCAN+rVV10 can give a metal moments that are too large, or that the real one lacks, and can choose the wrong order."], "caution": "The crystal's structure or ground state is in some doubt; see the notes after the results.", "values": {"plasma_frequency_eV": 1.6, "rms_fermi_velocity_1e5_m_per_s": 2.6, "resistivity_times_mean_free_path_1e-16_ohm_m2": 54.7, "lowest_plasma_frequency_eV": 1.32, "highest_plasma_frequency_eV": 1.84, "resistivity_times_mean_free_path_along_best_axis_1e-16_ohm_m2": 41.7, "resistivity_times_mean_free_path_along_worst_axis_1e-16_ohm_m2": 74.4, "spin_polarisation_of_current_percent": 32}, "structure": {"cell": {"a": 7.7, "b": 13.415, "c": 7.391, "beta": 109.06}, "sites": [["Ba", "4i", 0.2561, 0, 0.7091], ["Ba", "8j", 0.2085, 0.356, 0.7424], ["Pd", "2a", 0, 0, 0], ["N", "2d", 0, 0.5, 0.5]], "relaxed_in": "r²SCAN+rVV10", "starting_structure": "a calculated one from the Alexandria database"}, "ground_state": {"method": "r²SCAN+rVV10", "program": "dft", "energy_above_hull_meV_per_atom": 50, "magnetic_order": "ferromagnetic", "kind_of_order_is_decided_in_this_method": false}, "notes_on_the_results": {"notes": ["The plasma frequency is 1.84 eV at 4° from c, 1.58 at 4° from the normal to the bc plane and 1.32 along b, with a root mean square of 1.60.", "The resistivity times λ is 41.7 × 10⁻¹⁶ Ω m² at 7° from c, 57.4 at 7° from the normal to the bc plane and 74.4 along b, with a harmonic mean of 54.7.", "The mean plasma frequency is 1.30 eV for the majority spin and 0.93 eV for the minority spin, which add in squares. In these sums the two spins have 0.40 and 0.25 states per eV and atom, with root-mean-square velocities of 2.70 and 2.44 × 10⁵ m/s. With one relaxation time, the current's spin polarisation is 32%, in favour of the majority spin.", "The remaining notes are on the crystal's structure and ground state.", "The magnetic order is undecided, since no order with opposed spins was tried."]}, "run_times": {"this_property": ["r²SCAN+rVV10 single point with band energies, 5 runs (8 atoms, 270 k-points, spin-polarised): from 51 s (bands at 183 k-points) to 70 s (bands at 464 k-points) on 16 vCPUs (AMD EPYC), summing to 4.9 min.", "BoltzTraP2, band interpolation and Boltzmann transport, 3 runs (8 atoms, 11 bands): from 4 s (76 irreducible k-points) to 4 s (464 irreducible k-points) on 4 vCPUs (AMD EPYC), summing to 12 s.", "Together these used 80 vCPU-minutes."]}}